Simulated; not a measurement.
{"formula": "Sn2S3", "space_group": "Pnma", "property": "core-level binding energy in X-ray photoemission", "of": {"line": "Sn 3d5/2"}, "method": {"name": "HSE06 without the valence electrons' spin–orbit coupling, with a core electron taken out of one atom in a supercell of 60 atoms, and the valence electrons relaxed (ΔSCF)", "program": "dft", "known_error": "In our tests without moments, this calculation in HSE06 put 15 measured lines of elements past Ti too low by 0.4 to 2.8 eV, so only differences between one element's crystals should be set against measurements."}, "notes": ["The hole leaves the supercell charged. The DFT code adds 0.20 eV for its periodic images, with the electrons' permittivity of 8.5 to 8.9 that it gives in r²SCAN.", "Counted from the valence band's top, an energy tells as much of that top as of the atom's charge, and a spectrum that is counted from the Fermi level would lie higher.", "The sites of Sn are numbered as the structure lists them, and a value without a site is the mean over its atoms.", "The energies are the calculation's own, with no measured line to set their scale. In the supercell, the DFT code's search for a lower state of the electrons was off. Satellites, vibrations and surfaces are left out."], "caution": "The crystal's structure or ground state is in some doubt; see the notes after the results.", "structure": {"cell": {"a": 8.974, "b": 3.758, "c": 14.084}, "sites": [["Sn", "4c", 0.0213, 0.25, 0.1682], ["Sn", "4c", 0.163, 0.25, 0.5517], ["S", "4c", 0.0199, 0.25, 0.3935], ["S", "4c", 0.1633, 0.25, 0.996], ["S", "4c", 0.2844, 0.25, 0.7122]], "relaxed_in": "r²SCAN+rVV10", "starting_structure": "a measured one from the Crystallography Open Database"}, "values": {"binding_energy_from_the_valence_band_top_eV": 482.94, "binding_energy_from_the_valence_band_top_by_site_eV": {"Sn1": 482.67, "Sn2": 483.21}, "counted_from": "the valence band's top"}, "ground_state": {"method": "r²SCAN+rVV10", "program": "dft", "energy_above_hull_meV_per_atom": 0, "magnetic_order": "none"}, "notes_on_the_results": {"notes": ["The same calculation in plain r²SCAN gives a mean of 485.59 eV. Part of that difference is the core's own, and alike in all of the element's crystals.", "The remaining notes are on the crystal's structure and ground state.", "At its size, the gap in r²SCAN+rVV10 is typically 20 to 40% too narrow, by our tests, and can be under half the real one."]}, "run_times": {"this_property": ["HSE06 single point (20 atoms, 20 k-points): 30 s on 16 vCPUs (AMD EPYC).", "r²SCAN DFPT permittivity and Born charges with their ground state (20 atoms, 72 k-points, 72-point k-mesh for the density and further k-points of its own for the field's response): 77 s on 16 vCPUs (AMD EPYC).", "pydefect, image-charge correction: 2 s on 4 vCPUs (AMD EPYC).", "HSE06 ΔSCF core-level binding energy from a ground state and a spin-polarised core-hole run, 2 runs (60 atoms, 6 k-points): 36 to 39 min each on 32 vCPUs.", "r²SCAN+rVV10 single point (20 atoms, 18 k-points): 17 s on 4 vCPUs (AMD EPYC).", "r²SCAN single point (20 atoms, 18 k-points): 13 s on 4 vCPUs (AMD EPYC).", "r²SCAN ΔSCF core-level binding energy from a ground state and a spin-polarised core-hole run, 2 runs (60 atoms, 6 k-points): 99 s to 1.7 min each on 16 vCPUs (AMD EPYC).", "Together these used 41 vCPU-hours."]}}